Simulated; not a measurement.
{"formula": "Rb2CuAuF6", "space_group": "I4/mmm", "property": "relaxed structure and formation energy", "method": {"name": "r²SCAN", "program": "dft", "known_error": "On oxides and halides in our tests, it missed measured formation enthalpies by 0.07 eV per atom and volumes by 1% on average. Its competing phases and elements may have used any of our builds. Put on one zero, their energies agreed within 0.13 meV per atom in nine of ten, but about one magnetic run in fifty ended in another state."}, "notes": ["A learned potential took the relaxation's first steps, and DFT finished it. No distortion of lower symmetry was looked for, except any that an order of spins or orbitals brings, so the crystal may be unstable against one.", "The values with spin–orbit coupling rest on a further run, with no atom moved and the spins started along c. All the others leave it out.", "The hull is built from a list of measured and predicted phases of these elements, in the same method. Most of those were relaxed by a learned potential and then loosely by DFT, which in a few left the potential's cell as it was.", "In our tests the cohesive energies of 22 transition metals missed by 0.4 eV per atom on average, and a compound carries its elements' errors in proportion.", "A label such as F1 counts that element's sites, in the structure's order.", "The formation energy is relative to bcc Rb, fcc Cu, fcc Au and F₂ molecules.", "Its gap is called direct or indirect in the zone of the magnetic cell, which is twice as large as the crystal's primitive cell and folds its bands.", "r²SCAN can choose the wrong magnetic order, or give one to a crystal that really has none."], "caution": "Some of these results are doubtful; see the notes after them.", "structure": {"cell": {"a": 5.943, "c": 9.143}, "sites": [["Rb", "4d", 0, 0.5, 0.25], ["Cu", "2a", 0, 0, 0], ["Au", "2b", 0, 0, 0.5], ["F", "4e", 0, 0, 0.2036], ["F", "8h", 0.2487, 0.2487, 0]], "relaxed_in": "r²SCAN", "before_relaxation": {"source": "a calculated one from the Open Quantum Materials Database", "space_group": "I4/mmm", "cell": {"a": 5.859, "c": 8.872}, "sites": [["Rb", "4d", 0, 0.5, 0.25], ["Cu", "2a", 0, 0, 0], ["Au", "2b", 0, 0, 0.5], ["F", "4e", 0, 0, 0.2156], ["F", "8h", 0.2449, 0.2449, 0]]}}, "values": {"formation_energy_eV_per_atom": -2.115, "energy_above_hull_meV_per_atom": 54, "cohesive_energy_eV_per_atom": 3.52, "band_gap_eV": 0.72, "gap_is_direct": false, "least_direct_gap_eV": 0.79, "density_g_per_cm3": 5.61, "volume_Å3_per_atom": 16.14, "magnetic_order": "antiferromagnetic", "kind_of_order_is_decided_in_this_method": true, "net_moment_μB_per_formula_unit": 0.0, "formation_energy_with_spin_orbit_eV_per_atom": -2.116, "band_gap_with_spin_orbit_eV": 0.68, "dimensions_of_bonding": 3, "is_polar": false, "nearest_neighbours_Å": {"Cu–F": 1.86, "Au–F": 2.11, "Rb–F": 3.0}, "neighbours": {"Rb": "12 F (4 at 3.00 and 8 at 3.10 Å) [RbF₁₂ cuboctahedron]", "Cu": "6 F (2 at 1.86 and 4 at 2.09 Å, the nearest two 180° apart) [CuF₆ octahedron, uneven bonds]", "Au": "6 F (4 at 2.11 and 2 at 2.71 Å) [AuF₄ square]", "F1": "1 Cu at 1.86 Å, 1 Au at 2.71 Å and 4 Rb at 3.00 Å", "F2": "1 Cu at 2.09 Å, 1 Au at 2.11 Å (Cu–F–Au 180°) and 4 Rb at 3.10 Å"}, "shortest_distances_of_other_pairs_Å": {"Rb–Cu": 3.75, "Rb–Au": 3.75}, "lowest_mixture_of_other_formulas": [{"formula": "RbAuF4", "space_group": "I4/mcm", "share_of_atoms": 0.4, "formation_energy_eV_per_atom": -1.954, "structure_is_from": "the Materials Project"}, {"formula": "RbCuF3", "space_group": "I4/mcm", "share_of_atoms": 0.333, "formation_energy_eV_per_atom": -2.38, "structure_is_from": "the Materials Project"}, {"formula": "Rb2CuF4", "space_group": "Cmce", "share_of_atoms": 0.233, "formation_energy_eV_per_atom": -2.547, "structure_is_by_analogy": true}, {"formula": "Au", "share_of_atoms": 0.033}], "energy_above_that_mixture_meV_per_atom": 54}, "notes_on_the_results": {"notes": ["Through its 6 F, Cu shares corners with 6 Au. Through its 6 F, Au shares corners with 6 Cu. That count leaves out Rb.", "Another structure of this formula, one from the Materials Project in space group Fm-3m, lies 35 meV per atom above the crystal.", "In its magnetic order, a distortion strains the crystal by up to 2.0% and shifts atoms by up to 0.10 Å, which is averaged out in the structure that is given. Before that averaging, Cu has 6 F (2 at 1.86, 2 at 1.96 and 2 at 2.23 Å); Au has 6 F (2 at 2.06, 2 at 2.16 and 2 at 2.71 Å).", "Without a U, the gap in r²SCAN of a compound with moments on an open d shell can be several times too narrow."]}, "run_times": {"relaxation_and_ground_state": ["The learned potential PET-MAD, first guess at the structure, which DFT may not use (10 atoms): 13 s on 4 vCPUs (AMD EPYC).", "r²SCAN single point, 10 runs: from 7 s (10 atoms, 5×5×5 k-mesh, light settings) to 28 s (20 atoms, 64 k-points, spin-polarised, light settings) on 4 vCPUs (Intel Xeon), summing to 2.8 min.", "r²SCAN single point, 4 runs (spin-polarised): from 14 s (10 atoms, 600 k-points) to 30 s (20 atoms, 64 k-points, light settings) on 16 vCPUs (Intel Xeon), summing to 80 s.", "r²SCAN relaxation, 3 runs (spin-polarised): from 24 s (20 atoms, 72 k-points, 5 steps) to 36 s (20 atoms, 72 k-points, 7 steps) on 16 vCPUs (Intel Xeon), summing to 85 s.", "r²SCAN single point with band energies, 3 runs (20 atoms, spin-polarised): from 15 s (36 k-points, bands at 13 k-points) to 64 s (128 k-points, bands at 101 k-points) on 16 vCPUs (Intel Xeon), summing to 1.7 min.", "r²SCAN+SOC single point with band energies (20 atoms, 36 k-points, bands at 13 k-points): 66 s on 16 vCPUs (Intel Xeon).", "Together these used 1.7 vCPU-hours."]}}